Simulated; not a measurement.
{"formula": "SmGaSb2", "space_group": "C222_1", "property": "electron–phonon coupling and superconductivity", "method": {"name": "Harmonic phonons and their coupling to the electrons by linear response in r²SCAN, without spin–orbit coupling, and then the isotropic Eliashberg equations, with an assumed μ* of 0.13, the conventional value (arXiv:cond-mat/9604124), which we take at the phonons' root mean square energy", "program": "our DFT code", "known_error": "In our tests on 39 superconductors it gave 0.3 to 5.5 times the measured transition temperature, and typically 1.3 times, on 20 its λ was typically 1.5 times the value inferred from experiment, and a few metals that hardly superconduct, or don't, got transitions of up to 12 K, but no crystal in those tests has 4f moments."}, "notes": ["The mesh of phonons stands for a supercell 13 Å wide. The electrons' smearing of 0.4 eV, with which the phonons were calculated, can hide a weak charge-density wave. For the sums over the Fermi surface, the phonons and their coupling were interpolated onto a much denser mesh.", "The 4f moments of Sm, which would break the pairs and could remove any transition, are left out.", "A transition temperature of zero means that none was found down to 0.1 K.", "The remaining notes are on the crystal's structure and ground state.", "Sm is calculated as trivalent, with its 4f electrons held in the core, so their moment and levels are left out. Its PAW file is pslibrary's, regenerated with an added f projector that was set by agreement with VASP.", "The ground state's values with spin–orbit coupling are our DFT code's without it, plus the changes that VASP finds in r²SCAN, since our DFT code can't add it with our PAW files that hold 4f electrons in the core."], "caution": "Some of these results are doubtful; see the notes after them.", "values": {"electron_phonon_coupling_lambda": 0.28, "lambda_by_the_element_that_moves": {"Sm": 0.07, "Ga": 0.06, "Sb": 0.15}, "three_lowest_branches_share_of_lambda_percent": 19, "most_strongly_coupled_share_of_the_zone_that_gives_half_of_lambda_percent": 33, "superconducting_temperature_without_4f_moments_K": 0.0, "superconducting_temperature_at_other_mu_star_without_4f_moments_K": {"0.10": 0, "0.16": 0}, "superconducting_temperature_anisotropic_without_4f_moments_K": 0.0, "sommerfeld_coefficient_with_phonon_enhancement_mJ_per_K2_per_mol_of_formula_units": 2.3, "states_of_both_spins_at_fermi_level_per_eV_per_atom": 0.19, "plasma_energy_eV": 3.3, "root_mean_square_fermi_speed_1e6_m_per_s": 0.77, "coupling_weighted_logarithmic_mean_phonon_energy_meV": 11, "coupling_weighted_root_mean_square_phonon_energy_meV": 13, "lambda_times_mean_square_phonon_energy_meV2": 50, "phonon_energy_below_which_half_of_lambda_lies_meV": 12, "highest_phonon_energy_meV": 28}, "structure": {"cell": {"a": 4.28, "b": 22.235, "c": 4.34}, "sites": [["Sm", "4b", 0, 0.1373, 0.25], ["Ga", "4a", 0.1522, 0, 0], ["Sb", "4b", 0, 0.4094, 0.25], ["Sb", "4b", 0, 0.7505, 0.25]], "relaxed_in": "r²SCAN+rVV10", "starting_structure": "a measured one from the Crystallography Open Database"}, "ground_state": {"method": "r²SCAN+rVV10", "program": "our DFT code", "energy_above_hull_meV_per_atom": 55, "magnetic_order_without_4f_moments": "none"}, "notes_on_the_results": {"notes": ["The values aren't for the structure given, but for the one to which it relaxes again in r²SCAN without dispersion forces, where its volume is 1.5% larger.", "The density of states is averaged over much less than 0.1 eV, and a mean over that range differs from it.", "With an eighth of the points on the mesh for the Fermi surface, λ comes out 2% lower. The full mesh's density of states is within 3% of the converged one. The phonons' own mesh wasn't refined. The phonons were calculated directly at none of the wavevectors that would double the primitive cell, so an instability there could be missed."]}, "run_times": {"this_property": ["Our DFT code, r²SCAN single point, 2 runs (8 atoms): 10 s (60 k-points) and 32 s (480 k-points) on 4 vCPUs (AMD EPYC).", "Our DFT code, r²SCAN relaxation, 2 runs (8 atoms): 10 s (243 k-points, 5 steps) and 15 s (480 k-points, 4 steps) on 16 vCPUs (AMD EPYC).", "Our DFT code, r²SCAN DFPT electron–phonon coupling with its ground state, Boltzmann resistivity and Eliashberg equations (8 atoms, 243 k-points, 9-point q-mesh, 4,608-point fine k- and q-mesh): 92 min on 60 vCPUs (Intel Xeon).", "Together these used 92 vCPU-hours."]}}